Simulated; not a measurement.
{"step": "CHNH2* → CNH2* + H*", "face": "W(110)", "about": "Part of a network of reactions for the thermal atomic layer deposition of W on itself. The slab was cut from the crystal at rev-vdW-DF2's lattice (a = 3.172 Å), and is 6.7 Å thick, with its lowest 50% of atoms held. In rev-vdW-DF2's tests of this slab with Cl, CO and an adatom, a finer k-mesh than the energies' moved an energy of adsorption by up to 0.04 eV (2.1%), a wider cell (where the site was the same) by 0.010 eV (0.5%), and more held layers by 0.02 eV (0.8%), where the percentages are of those energies' mean size.", "method": "Plane-wave PAW DFT in our DFT code. rev-vdW-DF2 made the structures and vibrations, from starts that learned potentials proposed, and r²SCAN+rVV10, optB88-vdW and RPBE are single points on those structures. optB88-vdW is close kin to rev-vdW-DF2, so their agreement shows little, and RPBE has no dispersion, so it binds large fragments too weakly. A star marks what is adsorbed. Each fragment is alone in its cell on a clean face, where a film that grows is crowded and rough. Energies are electronic, with no zero-point energy unless they say so. The slab is W64, with its lowest 32 atoms held, in a cell of 1.14 nm² by 22.5 Å, with a dipole correction. Its k-mesh is 3×3 for structures and 3×3 for energies, which are extrapolated from a Gaussian smearing of 0.2 eV. Each energy had a search for lower electronic states. rev-vdW-DF2's also tested for a magnet, and the other methods have spin only where it found one. Wavenumbers are with the slab held still, so by the reduced mass the stretch of a bond to one of its atoms is too low, by up to about half where that atom is much the lighter. Reactants and products are each at their lowest found, and apart, from runs that aren't among those timed here. Atoms count as bonded within 1.22 times the sum of their covalent radii plus 0.1 Å, and hollows of different stacking aren't told apart.", "search": "The learned potential PET-MAD began 18 scans and 40 guesses with the bonds half made, and refined the lowest, which it also tried at 24 other places. Another learned potential climbed from 32 copies of the lowest tops. DFT tried 2 of the lowest paths, and a lower one may exist. Moves between sites and conformers are taken to be faster than the step. One calculator jumped between all these structures, which is the likely cause of any warning on its trajectory's energy.", "known_errors": ["Against 15 barriers of small molecules on Ru, Rh, Ir and NiAl, derived from measurements (three are those of functionals that match molecular beams, one of them RPBE), the mean absolute error was 0.41 eV (46% of the mean size) in rev-vdW-DF2, 0.50 (55%) in r²SCAN+rVV10, 0.35 (39%) in optB88-vdW and 0.16 (18%) in RPBE. On average rev-vdW-DF2 put the 7 from the gas 0.56 eV (77%) too low, the 5 splittings on the surface 0.29 eV (31%) too low and the 3 recombinations 0.28 eV (22%) too high. In rev-vdW-DF2, 29 differences between them of over 0.2 eV (0.87 on average) were 58% off, and 86% had the right sign. So rev-vdW-DF2 missed our pass mark (0.2 eV and 25%, with differences under 50% off and 85% right in sign). RPBE met it. Trends between faces are barely tested. No measured case had a halogen, a precursor or a large ligand, or was on Mo or a silicide.", "A random 162 steps were searched again on PET-MAD alone, about three times as hard and from another seed. In rev-vdW-DF2 its top was over 0.1 eV lower (about 14% of a typical barrier) in 24, and that much higher in 11. Only 10 of the lower ones were converged saddles that lead to the products, and those were at most 0.5 eV lower.", "As a test of the program alone, VASP made r²SCAN+rVV10 single points on the same structures for 1099 steps of smaller fragments without spin. Its barriers differed from our DFT code's by a mean 0.004 eV (0.6% of their mean size), and by at most 0.03."], "outcome": "The top is a saddle that was converged on DFT's forces, with a negative curvature along its mode. DFT relaxations from its two sides gave the structures before and after it. Those could stop at 0.05 eV/Å, so either may be a shelf and no true minimum.", "top_above_the_reactants_eV": {"rev-vdW-DF2": 0.29, "r²SCAN+rVV10": 0.29, "optB88-vdW": 0.32, "RPBE": 0.31, "range": "0.03 eV, 10% of their mean size (0.03 eV without RPBE)"}, "reaction_energy_eV": {"rev-vdW-DF2": -0.59, "r²SCAN+rVV10": -0.71, "optB88-vdW": -0.57, "RPBE": -0.6, "range": "0.14 eV, 23% of their mean size (0.14 eV without RPBE)", "signs": "agree"}, "rates": {"about": "By transition-state theory, at kT/h over the highest in free energy of the top and the two sides, with no tunnelling, diffusion or count of equivalent paths. Where two fragments meet, a constant is per site, and is to be multiplied by both coverages. The adsorbate's atoms vibrate harmonically on a rigid slab, with imaginary modes and those under 50 cm⁻¹ raised to that, which understates the entropy of what is loosely bound.", "°C": [200, 300, 400], "forward": {"rev-vdW-DF2_zero_point_change_to_the_top_eV": -0.1, "rev-vdW-DF2_prefactor_over_the_top_at_300_°C_per_s": "8.2e+12", "log10_rate_constant_per_s": {"rev-vdW-DF2": [10.9, 11.3, 11.6], "r²SCAN+rVV10": [10.9, 11.3, 11.6], "optB88-vdW": [10.6, 11.1, 11.4], "RPBE": [10.7, 11.1, 11.4], "range": [0.3, 0.2, 0.2], "range_without_RPBE": [0.3, 0.2, 0.2]}}, "backward": {"rev-vdW-DF2_zero_point_change_to_the_top_eV": -0.02, "rev-vdW-DF2_prefactor_over_the_top_at_300_°C_per_s": "9.4e+12", "log10_rate_constant_per_s": {"rev-vdW-DF2": [3.8, 5.5, 6.6], "r²SCAN+rVV10": [2.6, 4.4, 5.8], "optB88-vdW": [3.7, 5.4, 6.6], "RPBE": [3.5, 5.2, 6.4], "range": [1.2, 1.1, 0.8], "range_without_RPBE": [1.2, 1.1, 0.8]}}}, "in_rev-vdW-DF2": {"apart": {"CHNH2*": "C to 3 W; H to 1 W; N to 1 W", "CNH2*": "C to 3 W; N to 1 W", "H*": "H to 3 W"}, "along_the_path": {"before": {"eV_against_the_top_on_the_structures_mesh": -0.29, "parting_C1–H2_Å": 1.15, "bonded": "C to 3 W; H to 1 W; N to 1 W"}, "top": {"eV_against_the_top_on_the_structures_mesh": 0.0, "parting_C1–H2_Å": 1.6, "bonded": "C to 3 W; H to 1 W; N to 1 W"}, "after": {"eV_against_the_top_on_the_structures_mesh": -0.86, "parting_C1–H2_Å": 2.84, "bonded": "C to 3 W; H to 2 W; N to 1 W"}}, "at_the_top": {"bonds_to_the_slab_Å": {"C1–W(s)": [2.07, 2.15, 2.26], "H2–W(s)": [1.79], "N3–W(s)": [2.28]}, "own_bonds_Å": {"C1–N3": 1.43, "N3–H4": 1.02, "N3–H5": 1.03}, "bader_charge_e": -0.91, "bader_charges_e": {"C1": -0.44, "H2": -0.17, "N3": -1.08, "H4": 0.4, "H5": 0.39}, "work_function_eV": {"clean": 5.02, "with_it": 4.42}, "d_band_centre_of_the_bonded_atoms_when_clean_eV": 0.0, "largest_move_of_a_slab_atom_Å": 0.12, "wavenumbers_cm-1": "861i 208 242 377 409 499 593 641 816 1107 1131 1549 1718 3319 3428", "structure_Å": "C1 0.00 0.00 1.40; H2 -1.28 0.85 1.84; N3 -0.20 -1.13 2.25; H4 0.61 -1.45 2.78; H5 -1.06 -1.13 2.81; W(s) 1.38 0.79 0.07; W(s) -0.44 -1.78 0.08; W(s) -1.44 0.87 0.06"}}, "run_times": ["a search for a fragment's poses with the learned potential PET-MAD (69 atoms): 111 s on 16 vCPUs (AMD EPYC).", "a search for a step's saddles with the learned potential PET-MAD (69 atoms): 280 s on 16 vCPUs (AMD EPYC).", "rev-vdW-DF2 search for a saddle and its ends in our DFT code, with the learned potential PET-MAD choosing the steps (69 atoms): 906 s on 16 vCPUs (AMD EPYC).", "rev-vdW-DF2 relaxation of a slab in our DFT code (64 atoms): 78 s on 16 vCPUs (Intel Xeon).", "rev-vdW-DF2 single point on a slab in our DFT code, with a search for lower electronic states, 3 runs (64 to 69 atoms): 35 to 373 s each on 16 vCPUs (AMD EPYC, Intel Xeon).", "r²SCAN+rVV10 single point on a slab in our DFT code, with a search for lower electronic states, 2 runs (64 to 69 atoms): 184 to 196 s each on 16 vCPUs (Intel Xeon).", "optB88-vdW single point on a slab in our DFT code, with a search for lower electronic states, 2 runs (64 to 69 atoms): 63 to 75 s each on 16 vCPUs (AMD EPYC, Intel Xeon).", "RPBE single point on a slab in our DFT code, with a search for lower electronic states, 2 runs (64 to 69 atoms): 36 to 138 s each on 16 vCPUs (AMD EPYC).", "searches for saddles and their ends with a learned potential, and not DFT (69 atoms): 20 s on one shared H100.", "rev-vdW-DF2 force constants of an adsorbate by finite differences in our DFT code (69 atoms): 1,002 s on 16 vCPUs (AMD EPYC)."]}